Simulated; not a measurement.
{"material": "amorphous Ga₃₆Sn₃₅Zn₂₉ oxide", "family": "amorphous oxide semiconductors", "design": {"base": "Sn", "second": "Ga", "second_percent": 36, "third": "Zn", "third_percent": 29, "fourth": null, "fourth_percent": 0}, "nominal_atomic_percent": {"Ga": 14.23, "O": 60.47, "Sn": 13.83, "Zn": 11.46}, "method": "The learned potential PET-MAD-S 1.6 cooled 6 melts of about 99 atoms (starting temperature 3200 to 3600 K) at 70 to 80 K/ps, with its pressure corrected to DFT's, to 45% of their starting temperature, and then to 300 K in a few ps. r²SCAN+rVV10 then relaxed each glass's atoms and volume at 0 K. Springs kept the hot anions from pairing. So fast a quench leaves more disorder than a real glass has, and the composition may really crystallise or unmix. VASP then calculated the cells in r²SCAN+rVV10 at one k-point, without spin. A cell counts as relaxed if no force is over 0.15 eV/Å. A learned potential proposes how the ions follow a strain or a field, and directions in which it slides are pinned. That can leave one cell's modulus a fifth too high. The moduli are Voigt's averages, an upper bound. Neighbours are counted within 1.32 times the cation's usual distance to its three nearest anions, and their means are over the cations. The mean bond length averages each kind of bond's median. The formation energy is from the elements' crystals and molecules, whose runs had their own cutoff and k-meshes, with no correction. The electrons' responses are plain r²SCAN's. ε∞ is from our DFT code, by perturbation theory on a 3×3×3 mesh, with the cells as VASP had relaxed them. The ions' part of κ is VASP's, with Born charges from a finite field at one k-point. The spectrum is VASP's, of independent electrons on a 3×3×3 mesh, with the empty bands raised by HSE06's shift. Tauc's line is fitted where α is 30,000 to 200,000 per cm, and no gap is given where it ends well below the cells' lowest transitions. The index is at 633 nm, from our DFT code's ε∞, with that spectrum's dispersion.", "check_against_measurements": {"summary": "Against measurements on dense films and bulk glasses of oxides and oxynitrides, this method's mean error, and its root-mean-square error in a change, were: density 1% low and 5% (45 cases); Young's modulus 18% low and 21% (29 cases); index 1% high and 3% (34 cases); dielectric constant κ 3% low and 37% (76 cases); Tauc gap 13% low and 23% (31 cases, and 1 with no value). Over amorphous materials of all sorts, they were 1% high and 2% for 50 bond lengths, and 1% high and 13% for 53 coordination numbers. No formation energy or thermal conductivity was compared. Those cases had ε∞ from VASP's finite field at one k-point, so the index and κ with our DFT code's ε∞ haven't been compared with measurements.", "properties": {"density": {"bar": "met", "least_change_taken_as_resolved": "12%"}, "Young's modulus": {"bar": "missed, with an error in a change of 21% (23% among films), against a bar of 11% and 64% for predicting no change", "least_change_taken_as_resolved": "26%"}, "refractive index": {"bar": "missed, with an error in a change of 4.1% among films, against a bar of 3.5% and 19% for predicting no change", "least_change_taken_as_resolved": "7%"}, "dielectric constant κ": {"bar": "missed, with an error in a change of 37% (45% among films), against a bar of 15% and 90% for predicting no change", "least_change_taken_as_resolved": "57%"}, "mean bond length": {"bar": "missed, with an error in a change of 2.7% among films, against a bar of 2% and 22% for predicting no change", "least_change_taken_as_resolved": "4%"}, "mean coordination number": {"bar": "missed, with an error in a change of 13% (15% among films), against a bar of 10% and 69% for predicting no change", "least_change_taken_as_resolved": "17%"}}}, "density_g_per_cm3": {"mean": 5.88, "standard_error": 0.046, "cells": 6}, "youngs_modulus_gpa": {"mean": 111.828, "standard_error": 5.403, "cells": 6}, "refractive_index": {"mean": 2.045, "standard_error": 0.009, "cells": 4}, "static_dielectric_constant": {"mean": 13.248, "standard_error": 0.619, "cells": 4}, "mean_coordination": {"mean": 4.932, "standard_error": 0.049, "cells": 6}, "mean_bond_length_angstrom": {"mean": 1.989, "standard_error": 0.004, "cells": 6}, "formation_energy_ev_per_atom": {"mean": -1.804, "standard_error": 0.003, "cells": 6}, "reuss_lower_bound_on_youngs_modulus_gpa": 96.448, "neighbours": {"Ga": {"O": {"number": 4.619, "median_distance_angstrom": 1.901}}, "O": {"Ga": {"number": 1.084, "median_distance_angstrom": 1.901}, "Sn": {"number": 1.304, "median_distance_angstrom": 2.059}, "Zn": {"number": 0.835, "median_distance_angstrom": 1.996}}, "Sn": {"O": {"number": 5.695, "median_distance_angstrom": 2.059}}, "Zn": {"O": {"number": 4.397, "median_distance_angstrom": 1.996}}}, "notes_on_the_results": {"remarks": ["HSE06's highest filled and lowest empty levels at Γ, which may be a defect's, lie 2.58, 2.86, 2.70, 2.55 eV apart in the cells. It puts the six levels on each side of the gap 1.21 eV further apart, on average, than r²SCAN does.", "No Tauc gap is given, since the fitted line ends below the cells' lowest transitions.", "The cells' own indices are 2.029, 2.037, 2.045, 2.069, and those cells' mean density is 5.904 g/cm³."]}, "run_times": ["r²SCAN response to a field in our DFT code, 4 runs (96 to 101 atoms): 27 to 33 s each on one H100."]}